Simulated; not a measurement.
{"formula": "NiSn(BO3)2", "space_group": "R-3", "property": "effective masses", "method": {"name": "r²SCAN+U without spin–orbit coupling or phonons, as the bare bands' conductivity masses, averaged over each edge's carriers at 300 K", "program": "The DFT code and BoltzTraP2 26.3.1", "known_error": "We have no test on magnets, whose masses depend strongly on the functional and the U."}, "notes": ["A carrier's mass is the harmonic mean over directions.", "The distance to the next band is the least at one k-point, among the states within 0.1 eV of the edge.", "A density-of-states mass is that of one band with both spins which would hold as many carriers.", "The moments are held in their order, which a real crystal may have lost at 300 K. Another order, even of nearly the same energy, can halve or double a heavy mass.", "These masses can depend strongly on the U, and with the same U two codes differed by a quarter in one of our tests. Real carriers in such a crystal may hop as small polarons, which are left out.", "Coordinates of k are in the reciprocal axes of the conventional cell.", "The remaining notes are on the crystal's structure and ground state.", "In our tests on oxides of divalent Mn or Ni, the gap in r²SCAN with a U was mostly too narrow, by up to 1.8 eV.", "r²SCAN+U can choose the wrong magnetic order, or give one to a crystal that really has none."], "caution": "The crystal's structure or ground state is in some doubt; see the notes after the results.", "values": {"electron_mass_mₑ": 0.64, "electron_masses_by_direction_mₑ": {"in the ab plane": 0.52, "along c": 1.1}, "electron_density_of_states_mass_mₑ": 0.43, "effective_density_of_conduction_states_at_300_K_per_cm3": 7.1e+18, "conduction_bottom_at": "Γ", "distance_to_the_next_conduction_band_of_its_spin_eV": 0.6, "distance_to_the_conduction_bottom_of_the_other_spin_eV": 0.08, "hole_mass_mₑ": 1.8, "hole_masses_by_direction_mₑ": {"in the ab plane": 1.5, "along c": 3.5}, "hole_density_of_states_mass_mₑ": 3.5, "effective_density_of_valence_states_at_300_K_per_cm3": 1.7e+20, "valence_top_at": "zone-boundary point k = (0, 0.5, 1)", "distance_to_the_next_valence_band_of_its_spin_eV": 0.33, "distance_to_the_valence_top_of_the_other_spin_eV": 0.33}, "structure": {"cell": {"a": 4.707, "c": 14.809}, "sites": [["Ni", "3a", 0, 0, 0], ["Sn", "3b", 0, 0, 0.5], ["B", "6c", 0, 0, 0.2495], ["O", "18f", -0.0016, 0.2915, 0.7509]], "relaxed_in": "r²SCAN+U (U = 2.4 eV on Ni)", "starting_structure": "a calculated one from the Open Quantum Materials Database"}, "ground_state": {"method": "r²SCAN+U", "program": "dft", "energy_above_hull_meV_per_atom": 0, "magnetic_order": "ferromagnetic", "kind_of_order_is_decided_in_this_method": false}, "notes_on_the_results": {"notes": ["The remaining notes are on the crystal's structure and ground state.", "The magnetic order is undecided, since the lowest states are too close to rank with confidence.", "The gap depends on the order: in r²SCAN+U and on the same k-points, another state, with opposed spins and no net moment, has a gap that is 0.15 eV wider."]}, "run_times": {"this_property": ["r²SCAN+U single point with band energies, 5 runs (10 atoms, 8×8×8 k-mesh, spin-polarised): from 13 s (bands at 114 k-points) to 18 s (bands at 320 k-points) on 16 vCPUs (AMD EPYC), summing to 79 s.", "BoltzTraP2, band interpolation and Boltzmann transport (10 atoms, 7 bands, 637 irreducible k-points): 20 s on 4 vCPUs (AMD EPYC).", "Together these used 22 vCPU-minutes."]}}